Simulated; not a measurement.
{"material": "amorphous Ho₀.₉Ta₀.₁O₁.₆ on 4H-SiC", "family": "amorphous insulators on GaN and silicon carbide", "design": {"channel": "4H-SiC", "host": "Ho", "guest": "Ta", "share": 0.1, "nitrogen": 0}, "what": "one cell of amorphous Ho₀.₉Ta₀.₁O₁.₆", "formula": "Ho34Ta4O61", "method": "Quenched from the melt with the learned potential PET-MAD, which also gave the vibrations, and relaxed with its cell in r²SCAN (our DFT code). The gap with vibrations is from one snapshot, so its difference from the gap at rest is noisy. A gap is at Γ. It passes over one filled level for every 20 anions, and up to as many empty ones that are spread over fewer than ten atoms. The optical permittivity is from r²SCAN in VASP.", "check_against_measurements": {"summary": "Barriers for holes were compared with 18 photoemission values from three groups, mostly of simple oxides on GaN. A change of insulator within one group's values was 0.63 eV off, against 1.03 eV for predicting no change, but among the metal oxides alone it was hardly better than predicting no change. Barriers for electrons failed the same check (1.6 eV off, no better than no change), and oxynitrides, the interface's own dipole and the other properties are unchecked.", "properties": {"barrier for holes": {"bar": "missed, with an error in a change of 0.63 eV, where 0.5 was allowed and predicting no change gives 1.03", "least_change_taken_as_resolved": "0.65 eV"}}, "failed": {"barrier for electrons": "an error in a change of 1.63 eV, against a bar of 0.50 and 1.60 for predicting no change"}}, "known_limit": "Against 12 measured cases on GaN and SiC, ten of this method's conduction edges were within about 0.8 eV, as often high as low. MgO's was about 3 eV too low, and that of an oxide of Al and Ti 1.5 eV too high. So a change in the barrier for electrons between insulators was no better than predicting none. Where our DFT code holds a lanthanide's 4f shell in the core, it uses pslibrary's PAW files with an added f projector. That projector was set by agreement with VASP, so a repeat in VASP isn't wholly independent.", "caveats": ["The learned potential treated Ho as Y. DFT has Ho with its 4f shell in the core, so the edges leave out any 4f levels.", "By our own rule, a cell is partly crystallised if its cations' strongest Bragg peak is over half a perfect crystal's. Glassy ones have 0.15 to 0.4 of it, and some lie between.", "The hybrid's gaps of these glasses can miss those of real films by about 2 eV either way. Silica's is 9.9 eV against a measured 8.9 (Afanas'ev and Stesmans, 2000), and MgO's barriers on GaN are 2.3 eV for holes and 0.1 for electrons, against a measured 1.2 and 2.8 (Supardan and colleagues, 2019)."], "quench_ps": 14.1, "partly_crystallised": false, "density_g_cm3": 8.09, "optical_permittivity_zz": 3.729, "gap_ev": {"r2scan": 4.022, "hse06": 5.041, "dielectric_dependent_pbe0": 5.945, "dielectric_dependent_pbe0_with_vibrations": 5.707}, "cations": {"Ho": {"anions_around": 6.059, "median_bond_angstrom": 2.256}, "Ta": {"anions_around": 5.75, "median_bond_angstrom": 1.973}}, "largest_force_left_ev_angstrom": 0.038, "structure_from_learned_potential": {"lattice_angstrom": [[11.553, 0.0, 0.0], [0.0, 11.553, 0.0], [0.0, 0.0, 11.553]], "sites_fractional": [["O", 0.441, 0.1631, 0.5041], ["Ho", 0.9037, 0.5065, 0.2633], ["Ho", 0.712, 0.7214, 0.4993], ["Ho", 0.8399, 0.8707, 0.892], ["O", 0.5521, 0.7162, 0.608], ["O", 0.7096, 0.2894, 0.6359], ["O", 0.1753, 0.7704, 0.4185], ["Ho", 0.161, 0.8674, 0.0823], ["Ho", 0.2091, 0.6415, 0.2752], ["Ho", 0.3191, 0.9303, 0.8211], ["O", 0.929, 0.0025, 0.788], ["O", 0.0532, 0.5454, 0.6574], ["Ho", 0.3349, 0.386, 0.8262], ["Ho", 0.5639, 0.1212, 0.8483], ["O", 0.3543, 0.5686, 0.8459], ["O", 0.7275, 0.2203, 0.8634], ["O", 0.6321, 0.4744, 0.5037], ["O", 0.5532, 0.9105, 0.2292], ["Ho", 0.6901, 0.5868, 0.065], ["O", 0.5054, 0.329, 0.7629], ["Ho", 0.0344, 0.9469, 0.6295], ["Ho", 0.8224, 0.4135, 0.5463], ["O", 0.6038, 0.693, 0.3449], ["O", 0.0641, 0.7282, 0.17], ["O", 0.9971, 0.4293, 0.11], ["Ta", 0.8158, 0.987, 0.4405], ["O", 0.2368, 0.0065, 0.9779], ["Ta", 0.9075, 0.6412, 0.7288], ["O", 0.2952, 0.8002, 0.6886], ["Ho", 0.9849, 0.0836, 0.1815], ["O", 0.2832, 0.5714, 0.5992], ["O", 0.7788, 0.7485, 0.7386], ["Ho", 0.0118, 0.6888, 0.4801], ["O", 0.6184, 0.5901, 0.8827], ["O", 0.0699, 0.1993, 0.0611], ["O", 0.9493, 0.6928, 0.8816], ["O", 0.9534, 0.3012, 0.6164], ["Ho", 0.199, 0.651, 0.7541], ["O", 0.8493, 0.3614, 0.3697], ["O", 0.6581, 0.9415, 0.8622], ["O", 0.7442, 0.8095, 0.0513], ["Ta", 0.3636, 0.2519, 0.3573], ["Ho", 0.677, 0.4116, 0.8235], ["O", 0.234, 0.5503, 0.1102], ["O", 0.3073, 0.2731, 0.9712], ["O", 0.8693, 0.6782, 0.3445], ["Ho", 0.2424, 0.9427, 0.3641], ["O", 0.3803, 0.0913, 0.2923], ["O", 0.8942, 0.0713, 0.5534], ["Ho", 0.8483, 0.175, 0.7133], ["O", 0.385, 0.4024, 0.4455], ["O", 0.2263, 0.2457, 0.4471], ["Ho", 0.1762, 0.3647, 0.0769], ["O", 0.2965, 0.2918, 0.2129], ["O", 0.1714, 0.0145, 0.5154], ["O", 0.5192, 0.6919, 0.1232], ["O", 0.868, 0.6187, 0.1087], ["O", 0.6741, 0.9108, 0.4772], ["O", 0.4151, 0.0694, 0.7404], ["Ho", 0.069, 0.0819, 0.9027], ["O", 0.8502, 0.608, 0.5677], ["O", 0.2211, 0.322, 0.6842], ["O", 0.4945, 0.0724, 0.0144], ["O", 0.4194, 0.8663, 0.4077], ["O", 0.5325, 0.2922, 0.3271], ["Ho", 0.88, 0.7895, 0.1903], ["Ho", 0.575, 0.8979, 0.0363], ["Ho", 0.878, 0.2976, 0.0081], ["Ho", 0.3751, 0.7213, 0.5386], ["O", 0.136, 0.4672, 0.9003], ["Ho", 0.199, 0.4303, 0.5154], ["Ho", 0.54, 0.4995, 0.3468], ["O", 0.0278, 0.7572, 0.6719], ["Ho", 0.537, 0.3215, 0.5719], ["O", 0.9793, 0.9481, 0.0375], ["Ho", 0.33, 0.1262, 0.0943], ["O", 0.8557, 0.4852, 0.7678], ["Ho", 0.0448, 0.5999, 0.0197], ["O", 0.3892, 0.6344, 0.3465], ["O", 0.198, 0.7436, 0.938], ["Ho", 0.586, 0.7445, 0.7865], ["O", 0.8282, 0.1903, 0.1486], ["O", 0.1661, 0.0366, 0.7472], ["O", 0.7115, 0.1108, 0.3812], ["O", 0.0857, 0.5309, 0.3806], ["O", 0.4525, 0.8147, 0.9142], ["O", 0.8854, 0.9603, 0.293], ["Ho", 0.7174, 0.2749, 0.2735], ["O", 0.6876, 0.4721, 0.2273], ["O", 0.8967, 0.8509, 0.5023], ["O", 0.7401, 0.4195, 0.9954], ["Ho", 0.2719, 0.1391, 0.6169], ["Ho", 0.5373, 0.0263, 0.3916], ["Ho", 0.3606, 0.6613, 0.0028], ["O", 0.1575, 0.0085, 0.213], ["Ta", 0.4767, 0.7682, 0.2691], ["O", 0.3173, 0.7964, 0.1888], ["O", 0.9707, 0.2369, 0.8504], ["Ho", 0.045, 0.3807, 0.7553]]}, "structure_after_r2scan": {"lattice_angstrom": [[11.189, 0.052, -0.093], [0.052, 11.49, -0.105], [-0.093, -0.105, 11.67]], "sites_fractional": [["O", 0.4439, 0.1662, 0.503], ["Ho", 0.9007, 0.504, 0.2632], ["Ho", 0.7099, 0.7302, 0.5078], ["Ho", 0.8389, 0.8694, 0.8916], ["O", 0.5466, 0.722, 0.6076], ["O", 0.7086, 0.2902, 0.6376], ["O", 0.1774, 0.7711, 0.4187], ["Ho", 0.162, 0.8662, 0.0783], ["Ho", 0.2077, 0.6413, 0.2741], ["Ho", 0.3252, 0.9382, 0.8199], ["O", 0.9286, 0.9986, 0.7857], ["O", 0.0559, 0.5417, 0.6573], ["Ho", 0.3331, 0.3828, 0.8336], ["Ho", 0.566, 0.1202, 0.8579], ["O", 0.357, 0.5665, 0.8454], ["O", 0.7306, 0.2202, 0.8627], ["O", 0.6295, 0.4705, 0.5061], ["O", 0.5588, 0.9108, 0.2309], ["Ho", 0.6876, 0.5841, 0.0643], ["O", 0.5044, 0.3323, 0.7654], ["Ho", 0.0401, 0.9431, 0.6311], ["Ho", 0.8212, 0.4121, 0.5463], ["O", 0.609, 0.6926, 0.3495], ["O", 0.0643, 0.7308, 0.1663], ["O", 0.9934, 0.4276, 0.1087], ["Ta", 0.8229, 0.9888, 0.439], ["O", 0.2372, 0.0027, 0.9748], ["Ta", 0.9063, 0.6408, 0.7265], ["O", 0.2931, 0.8046, 0.6921], ["Ho", 0.9816, 0.0814, 0.1737], ["O", 0.2817, 0.5797, 0.5945], ["O", 0.7737, 0.751, 0.7335], ["Ho", 0.014, 0.6853, 0.4815], ["O", 0.622, 0.5926, 0.8811], ["O", 0.0704, 0.1967, 0.0582], ["O", 0.9452, 0.6899, 0.881], ["O", 0.9552, 0.2971, 0.616], ["Ho", 0.2029, 0.6524, 0.7527], ["O", 0.8507, 0.3612, 0.3721], ["O", 0.6531, 0.94, 0.8657], ["O", 0.7475, 0.8115, 0.05], ["Ta", 0.3587, 0.2528, 0.3584], ["Ho", 0.6781, 0.4121, 0.822], ["O", 0.2363, 0.5493, 0.1104], ["O", 0.3126, 0.2701, 0.9761], ["O", 0.8756, 0.6774, 0.343], ["Ho", 0.2401, 0.9432, 0.3596], ["O", 0.3772, 0.0912, 0.2927], ["O", 0.9031, 0.0704, 0.5546], ["Ho", 0.8494, 0.1741, 0.7109], ["O", 0.3824, 0.4041, 0.4475], ["O", 0.221, 0.2464, 0.4509], ["Ho", 0.1758, 0.3645, 0.0767], ["O", 0.2861, 0.29, 0.2162], ["O", 0.1784, 0.0099, 0.5169], ["O", 0.5206, 0.6929, 0.1235], ["O", 0.8668, 0.6169, 0.1103], ["O", 0.6761, 0.9177, 0.4785], ["O", 0.4211, 0.0731, 0.7398], ["Ho", 0.068, 0.0805, 0.9003], ["O", 0.8487, 0.607, 0.5655], ["O", 0.2256, 0.3253, 0.6849], ["O", 0.492, 0.0691, 0.018], ["O", 0.4208, 0.8705, 0.4058], ["O", 0.529, 0.2948, 0.3211], ["Ho", 0.8793, 0.7865, 0.194], ["Ho", 0.5728, 0.8946, 0.0393], ["Ho", 0.8766, 0.2949, 0.0054], ["Ho", 0.366, 0.7308, 0.5348], ["O", 0.137, 0.4602, 0.9042], ["Ho", 0.1956, 0.4323, 0.5185], ["Ho", 0.5391, 0.4989, 0.3504], ["O", 0.0294, 0.7548, 0.6743], ["Ho", 0.5307, 0.3258, 0.5786], ["O", 0.9785, 0.9511, 0.0311], ["Ho", 0.3237, 0.1239, 0.0981], ["O", 0.8559, 0.4831, 0.763], ["Ho", 0.0436, 0.5986, 0.0189], ["O", 0.3899, 0.6358, 0.3462], ["O", 0.1918, 0.7342, 0.9406], ["Ho", 0.5794, 0.7433, 0.7868], ["O", 0.824, 0.1919, 0.1437], ["O", 0.1693, 0.0423, 0.7462], ["O", 0.7167, 0.1125, 0.3767], ["O", 0.0876, 0.5304, 0.3798], ["O", 0.4474, 0.8119, 0.917], ["O", 0.8964, 0.9591, 0.2943], ["Ho", 0.7172, 0.2758, 0.2722], ["O", 0.6892, 0.4721, 0.2276], ["O", 0.9003, 0.849, 0.5028], ["O", 0.734, 0.4169, 0.9947], ["Ho", 0.2735, 0.1407, 0.6156], ["Ho", 0.5391, 0.0299, 0.3897], ["Ho", 0.3598, 0.6584, 0.0025], ["O", 0.1607, 0.011, 0.2059], ["Ta", 0.4801, 0.7691, 0.2709], ["O", 0.3148, 0.7975, 0.1916], ["O", 0.9723, 0.2374, 0.8476], ["Ho", 0.0449, 0.3801, 0.7549]]}, "run_times": ["r²SCAN and HSE06 on the channel's crystal in our DFT code (8 atoms): 8 s on 16 vCPUs (Intel Xeon).", "melt, quench and vibrations of the glass with PET-MAD, 6 runs (99 atoms): 1,406 to 3,308 s each on 4 vCPUs (AMD EPYC).", "r²SCAN relaxation of the glass in our DFT code, 6 runs (99 atoms): 141 to 922 s each on 16 vCPUs (Intel Xeon).", "levels of the glass in our DFT code, once with HSE06 and twice with dielectric-dependent PBE0, 6 runs (99 atoms): 280 to 731 s each on 16 vCPUs (Intel Xeon).", "melt and quench of the insulator on the channel with PET-MAD, 10 runs (268 atoms): 1,017 to 1,616 s each on 16 vCPUs (AMD EPYC).", "r²SCAN relaxation of the stack in our DFT code, 10 runs (364 atoms): 247 to 545 s each on 16 vCPUs (Intel Xeon)."]}